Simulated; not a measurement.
{"formula": "MgIn6Ga8", "space_group": "R-3", "property": "optical response and colour of a metal", "method": {"name": "r²SCAN", "program": "dft", "known_error": "In our tests on 21 metals, its reflectance near 633 nm missed the measured one by 4 percentage points in the median, but by 19 to 28 in copper, TiN and AuAl₂, and in an earlier test by 38 in VN."}, "notes": ["The spectrum is that of independent particles, without local fields or spin–orbit coupling. The free electrons' damping isn't calculated, but taken as 0.1 eV. The transitions between bands are smeared by 0.1 eV, and their lifetimes, which would smooth peaks and dips, are left out.", "A reflectance is a flat surface's at normal incidence, and the colour is that of its mirror reflection in daylight. They and ε are means over polarisations. The film is free-standing and has that mean ε, and the sunlight is AM1.5G. The sphere is far smaller than the wavelength, and a value for a range is a mean over photon energy.", "The lowest plasmon is taken as the first energy at which ε₁ rises through zero with an ε₂ under 2, or under 5 if that zero is sharp. The strongest peak of energy loss can lie far higher. Over 8 eV ε₁ often grazes zero, so the plasmon can be many eV wide, and another zero could have counted. Its energy hasn't been tested against measurement."], "caution": "The crystal's structure or ground state is in some doubt; see the notes after the results.", "values": {"unscreened_plasma_energy_of_free_electrons_eV": 6.1, "least_unscreened_plasma_energy_over_polarisations_eV": 5.92, "polarisation_of_plasmon_and_onset": "none, as they are those of the mean ε", "lowest_plasmon_eV": 12.34, "interband_onset_eV": null, "reflectance_percent": {"450 nm": 87, "550 nm": 86, "633 nm": 85, "650 nm": 85}, "permittivity_at_633_nm": {"ε1": -42, "ε2": 28}, "interband_ε2": {"0.5 eV": 251, "0.75 eV": 125, "1 eV": 86, "1.25 eV": 70, "1.5 eV": 53, "2 eV": 26, "3 eV": 7.4, "5 eV": 1.5}, "plasmonic_quality_−ε1/ε2_at_633_nm": 1.5, "colour_CIELAB": {"L*": 94, "a*": 0, "b*": 0, "C*": 1}, "sunlight_absorbed_by_an_opaque_piece_percent": 14, "daylight_through_a_10_nm_film_percent": 10, "width_of_hyperbolic_range_eV": 0.0, "absorption_of_a_small_sphere_in_water_um2_per_um3": {"400 to 700 nm": 4.3, "700 to 1350 nm": 1.3}, "mean_interband_ε2_from_800_to_2500_nm": 102}, "structure": {"cell": {"a": 8.836, "c": 14.467}, "sites": [["Mg", "3a", 0, 0, 0], ["In", "18f", 0.1646, 0.2439, 0.1901], ["Ga", "6c", 0, 0, 0.4108], ["Ga", "18f", 0.0974, 0.7918, 0.6683]], "relaxed_in": "r²SCAN", "starting_structure": "a calculated one from the Alexandria database"}, "ground_state": {"method": "r²SCAN", "program": "dft", "energy_above_hull_meV_per_atom": 76, "magnetic_order": "none"}, "notes_on_the_results": {"notes": ["The free electrons' plasma energy is 6.10 eV (5.9 across c and 6.4 along c). With the transitions between bands, the lowest plasmon lies at 12.34 eV, where the mean ε₁ rises through zero and ε₂, with the free electrons' part, is 0.11.", "The mean ε₂ of the transitions between bands is already over 1 at 0.3 eV, the lowest energy that is looked at, so no onset is given. A clear window, in which it stays under 1 just above the plasmon, is looked for only where the plasmon lies under 5 eV.", "At 633 nm, depending on the polarisation, it reflects 84% across c and 87% along c, a contrast of 3 points.", "The absorption of a small sphere of it in water has no strong, clear peak between 0.5 and 5 eV, but rises to 56 μm² per μm³ by 5 eV. The sphere's plasmon needs ε₁ near −3.5 and a small ε₂.", "The remaining notes are on the crystal's structure and ground state.", "The crystal's relaxation moved far from the starting structure."]}, "run_times": {"this_property": ["r²SCAN single point with independent-particle optics (15 atoms, 175 k-points, 191 bands, k·p interpolation between the k-points): 40 s on 16 vCPUs (AMD EPYC)."]}}